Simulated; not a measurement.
{"formula": "CaSeO4", "space_group": "Cmce", "property": "Seebeck coefficient against doping and temperature", "of": {"carriers": "holes"}, "method": {"name": "Boltzmann equation at a constant relaxation time, on HSE06's bands with spin–orbit coupling, as our own script fitted them to its levels and r²SCAN's", "program": "The DFT code and BoltzTraP2 26.3.1", "known_error": "In our only tests with gaps over 1 eV in r²SCAN, on three oxides and TiCoSb, whose gaps reach 2.2 eV, it fell short of all 14 measured coefficients, typically by a third."}, "notes": ["BoltzTraP2 interpolated the bands from 104 k-points that symmetry leaves distinct, and misses further points near the edges by about 2 meV.", "Each mass is that of one parabolic band with as many holes and the same conductivity or Seebeck coefficient.", "The values without an axis are for grains of all orientations side by side.", "While one sign of carrier conducts, the coefficient depends on how the relaxation time changes with energy, and not on its length. The second set of values has scattering in proportion to the density of states, which in doped crystals missed measurements by more, nearly always falling short, and sometimes had the wrong sign.", "Doping only moves the Fermi level in the static crystal's bands, which is crude at 10²¹ per cm³. Phonon drag and polarons are left out, and whether the crystal can be so doped or so heated isn't calculated.", "The remaining notes are on the crystal's structure and ground state.", "The gap in r²SCAN is typically 20 to 30% too narrow, by our tests."], "caution": "Some of these results are doubtful; see the notes after them.", "values": {"net_doping_per_cm3": [1e+18, 1e+19, 1e+20, 1e+21], "seebeck_coefficient_microvolt_per_K": {"300 K": [700, 502, 309, 139], "600 K": [793, 594, 397, 205], "900 K": [834, 636, 438, 242]}, "seebeck_coefficient_with_scattering_by_density_of_states_microvolt_per_K": {"300 K": [608, 410, 219, 72], "600 K": [719, 521, 324, 140], "900 K": [778, 579, 382, 189]}, "seebeck_coefficient_by_axis_microvolt_per_K": {"a": {"300 K": [717, 519, 325, 146], "600 K": [790, 592, 393, 197], "900 K": [822, 624, 425, 227]}, "b": {"300 K": [666, 468, 274, 106], "600 K": [753, 554, 357, 165], "900 K": [798, 600, 402, 206]}, "c": {"300 K": [727, 529, 335, 164], "600 K": [835, 637, 439, 248], "900 K": [873, 674, 476, 279]}}, "conductivity_over_relaxation_time_1e18_per_ohm_m_s": {"300 K": [0.0071, 0.071, 0.7, 6.2], "600 K": [0.005, 0.05, 0.5, 4.5], "900 K": [0.0036, 0.036, 0.36, 3.4]}, "conductivity_over_relaxation_time_by_axis_1e18_per_ohm_m_s": {"a": {"300 K": [0.0087, 0.087, 0.87, 8.5], "600 K": [0.0065, 0.065, 0.65, 6.0], "900 K": [0.0046, 0.046, 0.45, 4.2]}, "b": {"300 K": [0.008, 0.08, 0.76, 5.5], "600 K": [0.0041, 0.041, 0.4, 3.3], "900 K": [0.0025, 0.025, 0.25, 2.2]}, "c": {"300 K": [0.0046, 0.046, 0.46, 4.6], "600 K": [0.0043, 0.043, 0.43, 4.3], "900 K": [0.0038, 0.038, 0.38, 3.7]}}, "fermi_level_below_the_valence_band_top_eV": {"300 K": [-0.14, -0.08, -0.02, 0.06], "600 K": [-0.35, -0.24, -0.12, 0.01], "900 K": [-0.59, -0.42, -0.24, -0.05]}, "conductivity_mass_in_electron_masses": {"300 K": [4.0, 4.0, 4.0, 4.6], "600 K": [5.6, 5.6, 5.7, 6.2], "900 K": [7.8, 7.8, 7.8, 8.4]}, "seebeck_mass_in_electron_masses": {"300 K": [5.0, 5.0, 5.1, 5.5], "600 K": [5.1, 5.1, 5.1, 5.0], "900 K": [4.7, 4.7, 4.7, 4.5]}, "highest_power_factor_over_relaxation_time_1e10_W_per_m_K2_s": {"300 K": 12, "600 K": 19, "900 K": 20}, "doping_at_that_power_factor_per_cm3": {"300 K": 8e+20, "600 K": 1e+21, "900 K": 1e+21}, "seebeck_coefficient_at_that_power_factor_microvolt_per_K": {"300 K": 152, "600 K": 205, "900 K": 242}, "gap_of_these_bands_eV": 5.88}, "structure": {"cell": {"a": 7.204, "b": 14.414, "c": 6.376}, "sites": [["Ca", "8f", 0, 0.1247, 0.1204], ["Se", "8f", 0, 0.1233, 0.6165], ["O", "8f", 0, 0.0389, 0.7899], ["O", "8f", 0, 0.2184, 0.759], ["O", "16g", 0.1786, 0.1192, 0.4563]], "relaxed_in": "r²SCAN", "starting_structure": "a calculated one from the Materials Project"}, "ground_state": {"method": "r²SCAN", "program": "dft", "energy_above_hull_meV_per_atom": 0, "magnetic_order": "none"}, "notes_on_the_results": {"notes": ["The bands are r²SCAN's, corrected by a fit to HSE06's own levels at 38 k-points. Near the edges the fit misses a point that is left out of it by about 2 meV, on average.", "The bands have a gap of 5.88 eV, against a gap of 4.56 eV in r²SCAN with spin–orbit coupling.", "Within 0.3 eV of their top, the valence bands have maxima at the zone-boundary point k = (0, 1, 0) (one valley), at the zone-boundary point k = (0, 0, 0.5) (one valley, 0.06 eV lower), at a point near k = (0, 1, 0.33) (2 valleys, 0.11 eV lower), at a point near k = (0, 0, 0.37) (2 valleys, 0.16 eV lower) and further off at other points. Here k is in the reciprocal axes of the conventional cell. Valleys with a barrier of under 15 meV between them count as one.", "The highest power factor is sought among the dopings of 10¹⁷ to 10²¹ per cm³ that give the coefficient the carriers' own sign, and leave the Fermi level within 0.5 eV of the gap. At 600 and 900 K it is still rising at one of those limits."]}, "run_times": {"this_property": ["r²SCAN+SOC single point with band energies, 5 runs (24 atoms, 36 k-points): from 20 s (bands at 8 k-points) to 43 s (bands at 46 k-points) on 16 vCPUs (AMD EPYC), summing to 2.7 min.", "Gaussian-process model of a hybrid's correction to the bands, 3 runs: 1 to 2 s each on 4 vCPUs (AMD EPYC), summing to 5 s.", "HSE06+SOC single point with band energies, 5 runs (24 atoms, 3×3×3 k-mesh, bands at 6 k-points, light settings): 88 s to 1.9 min each on 32 vCPUs (AMD EPYC), summing to 8.3 min.", "BoltzTraP2, band interpolation and Boltzmann transport (24 atoms, 20 bands, 104 irreducible k-points): 6 s on 4 vCPUs (AMD EPYC).", "BoltzTraP2, band interpolation and search for valleys (24 atoms, 20 bands, 104 irreducible k-points): 3 s on 4 vCPUs (AMD EPYC).", "Together these used 5.1 vCPU-hours."]}}